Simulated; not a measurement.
{"formula": "Sc2GeO5", "space_group": "C2/c", "property": "electronic permittivity and Born charges", "method": {"name": "HSE06 perturbation theory, with the ions held, on the structure from r²SCAN", "program": "dft", "known_error": "In our tests of HSE06 on 19 crystals without moments, the electronic permittivity was typically 2% from the measured one, and at worst 35% too low."}, "notes": ["The indices and the reflectance, at normal incidence, hold well below the gap and above the vibrations, and the polarisability is by Clausius and Mossotti's relation. A single permittivity is a mean over directions, and the single index and the reflectance follow from the mean electronic permittivity. The principal indices are listed lowest first, and the birefringence is their spread.", "Tensors have x along a and y in the plane of a and b, and a Born tensor is that of the atom at its site's listed position, with a row for each direction of the field. An element's sites are numbered in the structure's order.", "The structure's stability wasn't tested in HSE06.", "The remaining notes are on the crystal's structure and ground state.", "The gap in r²SCAN is typically 20 to 30% too narrow, by our tests."], "caution": "The crystal's structure or ground state is in some doubt; see the notes after the results.", "structure": {"cell": {"a": 10.918, "b": 10.491, "c": 10.654, "beta": 93.48}, "sites": [["Sc", "8f", 0.0113, 0.1405, 0.4299], ["Sc", "8f", 0.1548, 0.3512, 0.9382], ["Sc", "8f", 0.1767, 0.3152, 0.2454], ["Ge", "4e", 0, 0.8563, 0.25], ["Ge", "8f", 0.1674, 0.3938, 0.544], ["O", "4e", 0, 0.2369, 0.25], ["O", "8f", 0.0128, 0.0482, 0.6149], ["O", "8f", 0.0319, 0.3065, 0.5465], ["O", "8f", 0.1366, 0.2305, 0.7805], ["O", "8f", 0.1536, 0.4557, 0.1135], ["O", "8f", 0.1663, 0.2025, 0.0749], ["O", "8f", 0.1761, 0.4536, 0.3881], ["O", "8f", 0.1971, 0.1775, 0.3962]], "relaxed_in": "r²SCAN", "starting_structure": "a calculated one from the Materials Project"}, "values": {"electronic_permittivity": 3.44, "refractive_index": 1.85, "principal_refractive_indices": [1.844, 1.857, 1.861], "birefringence": 0.018, "reflectance_below_the_gap": 0.09, "electronic_polarisability_Å3_per_formula_unit": 10.9, "electronic_permittivity_tensor": [[3.45, 0, 0], [0, 3.46, 0], [0, 0, 3.4]], "born_charges_e": [{"site": "Sc1", "mean": 3.72, "tensor": [[3.75, -0.01, -0.12], [-0.19, 3.91, -0.04], [-0.05, -0.1, 3.5]]}, {"site": "Sc2", "mean": 3.6, "tensor": [[3.78, 0.03, -0.12], [-0.22, 3.77, 0.38], [-0.28, 0.21, 3.23]]}, {"site": "Sc3", "mean": 3.77, "tensor": [[3.58, 0.05, -0.13], [0.17, 3.4, -0.25], [-0.15, -0.07, 4.34]]}, {"site": "Ge1", "mean": 3.68, "tensor": [[3.55, 0, 0.13], [0, 3.38, 0], [0.3, 0, 4.11]]}, {"site": "Ge2", "mean": 3.51, "tensor": [[3.52, 0.06, 0.19], [-0.04, 3.9, 0.02], [0.26, -0.02, 3.1]]}, {"site": "O1", "mean": -2.4, "tensor": [[-2.93, 0, 0.08], [0, -1.64, 0], [0.1, 0, -2.64]]}, {"site": "O2", "mean": -2.17, "tensor": [[-1.18, 0.01, 0.11], [-0.06, -2.75, -0.35], [0.06, -0.4, -2.58]]}, {"site": "O3", "mean": -2.14, "tensor": [[-2.81, -0.32, 0.03], [-0.44, -2.08, -0.27], [0.05, -0.21, -1.52]]}, {"site": "O4", "mean": -2.14, "tensor": [[-2.7, -0.25, -0.1], [-0.34, -1.7, -0.49], [-0.1, -0.51, -2.01]]}, {"site": "O5", "mean": -2.13, "tensor": [[-1.16, -0.05, 0.01], [0, -2.83, 0.54], [-0.01, 0.64, -2.39]]}, {"site": "O6", "mean": -2.4, "tensor": [[-3.2, -0.05, 0.07], [-0.03, -1.93, -0.04], [0.17, 0, -2.08]]}, {"site": "O7", "mean": -2.1, "tensor": [[-1.17, 0.03, 0.14], [0.11, -2.66, -0.44], [0.14, -0.54, -2.46]]}, {"site": "O8", "mean": -2.16, "tensor": [[-2.72, 0.23, -0.18], [0.4, -1.91, 0.49], [-0.27, 0.46, -1.85]]}]}, "ground_state": {"method": "r²SCAN", "program": "dft", "energy_above_hull_meV_per_atom": 0, "magnetic_order": "none"}, "notes_on_the_results": {"notes": ["The field's k-mesh was a little too coarse. So the response is corrected by two thirds of the change that r²SCAN shows from that mesh to a converged one, since HSE06's electronic permittivity changed by about that share in our tests. Uncorrected, its mean is 3.42.", "The remaining notes are on the crystal's structure and ground state.", "Learned potentials relaxed some other structures of this formula and put them higher, and DFT didn't calculate them, so one may still be lower."]}, "run_times": {"this_property": ["HSE06 single point (48 atoms, 4 k-points): 74 s on 16 vCPUs (AMD EPYC).", "HSE06 DFPT permittivity and Born charges with their ground state (48 atoms, 4 k-points): 17 min on 16 vCPUs (AMD EPYC).", "r²SCAN DFPT permittivity and Born charges with their ground state, 2 runs (48 atoms): 90 s (4 k-points) and 4.2 min (18 k-points, 32-point k-mesh for the field's response in a reduced basis) on 16 vCPUs (AMD EPYC).", "Together these used 6.5 vCPU-hours."]}}